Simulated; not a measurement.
{"formula": "Ti2Pt3Al", "space_group": "Cmmm", "property": "a calculation that gave no result", "of": {"calculation": "magnetocrystalline anisotropy", "settings": {"functional": "r2SCAN", "self-consistent": false}}, "method": {"name": "magnetocrystalline anisotropy, for the crystal as relaxed in r²SCAN", "program": "dft"}, "notes": ["The remaining notes are on the crystal's structure and ground state.", "r²SCAN can give a metal moments that are too large, or that the real one lacks, and can choose the wrong order."], "caution": "The crystal's structure or ground state is in some doubt; see the notes after the results.", "structure": {"cell": {"a": 4.032, "b": 12.127, "c": 7.415}, "sites": [["Ti", "2a", 0, 0, 0], ["Ti", "2d", 0, 0, 0.5], ["Ti", "4i", 0, 0.334, 0], ["Pt", "4l", 0, 0.5, 0.2584], ["Pt", "8n", 0, 0.166, 0.2643], ["Al", "4j", 0, 0.332, 0.5]], "relaxed_in": "r²SCAN", "starting_structure": "a calculated one from the Alexandria database"}, "ground_state": {"method": "r²SCAN", "program": "dft", "energy_above_hull_meV_per_atom": 41, "magnetic_order": "ferromagnetic", "kind_of_order_is_decided_in_this_method": false}, "notes_on_the_results": {"notes": ["The anisotropy is not settled, since the spins' response to spin–orbit coupling could not be solved.", "The remaining notes are on the crystal's structure and ground state.", "The magnetic order is undecided, since the lowest states are too close to rank with confidence."]}, "run_times": {"this_calculation": ["r²SCAN single point with force-theorem magnetic anisotropy, stopped by an error (12 atoms, 270 k-points, spin-polarised): 1.8 min on 16 vCPUs (Intel Xeon)."]}}